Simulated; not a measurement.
{"formula": "CsYbGeTe3", "space_group": "Cmcm", "property": "magnetic ground state among collinear orders", "method": {"name": "r²SCAN+rVV10", "program": "dft", "known_error": "On compounds of Ce, Yb and the actinides in our tests, it told rightly whether a magnet has a net moment or is an antiferromagnet in 29 of 41, and gave moments to 30 of 43 that have no magnetic order. Its competing phases and elements may have used any of our builds. Put on one zero, their energies agreed within 0.13 meV per atom in nine of ten, but about one magnetic run in fifty ended in another state."}, "notes": ["The moments are spins alone, and a site's is that within a sphere whose radius is about 0.4 of its atom's shortest bond.", "The values with spin–orbit coupling rest on a further run, with no atom moved and the spins started along c. All the others leave it out.", "r²SCAN binds trivalent Yb too weakly, by about 0.6 eV for each Yb atom beyond its usual error, and divalent YbCl₂ by 0.4, in our tests against measurement. It also puts Yb's filled 4f levels too high, which narrows the gap of a compound of divalent Yb or closes it.", "r²SCAN+rVV10 can give a metal moments that are too large, or that the real one lacks, and can choose the wrong order."], "caution": "Some of these results are doubtful; see the notes after them.", "values": {"magnetic_order": "ferromagnetic", "kind_of_order_is_decided_in_this_method": false, "net_moment_μB_per_formula_unit": 0.31, "magnetisation_T": 0.016, "site_moments_μB": {"Yb": 0.27}, "spin_polarisation_at_fermi_level_percent": -81, "with_spin_orbit": {"sizes_of_spin_moments_μB": {"Yb": 0.19}, "net_spin_moment_μB_per_formula_unit": 0.2}, "without_it_on_the_same_k_points": {"sizes_of_spin_moments_μB": {"Yb": 0.25}, "net_spin_moment_μB_per_formula_unit": 0.31}, "list_of_orders": [{"order": "parallel spins", "energy_meV_per_magnetic_atom": 0}, {"order": "spins opposed in none of the Yb–Yb pairs at 4.94 Å, none at 5.82 Å and all at 8.24 Å", "energy_meV_per_magnetic_atom": 0.0}, {"order": "spins opposed in none of the Yb–Yb pairs at 4.94 Å, half at 5.82 Å and all at 8.24 Å", "energy_meV_per_magnetic_atom": 0.7}, {"order": "spins opposed in none of the Yb–Yb pairs at 4.94 Å, half at 5.82 Å and none at 8.24 Å", "energy_meV_per_magnetic_atom": 0.7}, {"order": "spins opposed in none of the Yb–Yb pairs at 4.94 Å, all at 5.82 Å and none at 8.24 Å", "energy_meV_per_magnetic_atom": 1.3}]}, "structure": {"cell": {"a": 4.949, "b": 15.72, "c": 11.616}, "sites": [["Cs", "4c", 0, 0.2526, 0.25], ["Yb", "4a", 0, 0, 0], ["Ge", "4c", 0, 0.5203, 0.25], ["Te", "4c", 0, 0.9398, 0.25], ["Te", "8f", 0, 0.378, 0.5645]], "relaxed_in": "r²SCAN+rVV10", "starting_structure": "a calculated one from the Open Quantum Materials Database"}, "ground_state": {"method": "r²SCAN+rVV10", "program": "dft", "energy_above_hull_meV_per_atom": 42}, "notes_on_the_results": {"notes": ["By their coarse meshes of k-points, the list's energies can be several meV off.", "The polarisation is averaged over about 0.1 eV, and is negative since it favours the minority spin.", "The magnetic order is undecided, since the lowest states are too close to rank with confidence. One of them has opposed spins and no net moment, and the values are for another. The pairs that Te bridges at over 140° are Yb–Te–Yb at 5.81 Å (144°).", "No state is clearly lower than this one, of those found from ten collinear starts. The list's distances and energies, per Yb, are from rougher runs with fewer k-points, on the structure relaxed from parallel spins. With the two compared states relaxed and with the full k-points, the best other state lies 0.2 meV per Yb lower. That is so slight that parallel spins are shown by convention. The list leaves out further states, from +1.3 up.", "Spin–orbit coupling takes the ground state's density of states at the Fermi level from 0.79 to 1.02 per eV per atom. So large a change may come from a sharp peak, and is then unreliable."]}}